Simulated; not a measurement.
{"formula": "SrV2O6", "space_group": "Pnma", "property": "Raman spectrum", "method": {"name": "harmonic modes at Γ, from force constants, Born charges and Raman tensors by perturbation theory in r²SCAN, with Placzek's formula for a powder's areas at 532 nm and 300 K, off resonance", "program": "The DFT code, with our own scripts for the modes, their symmetries and their areas", "known_error": "In our tests on 40 insulators, half of 110 measured Raman lines were met within 1.4%, and nine in ten within 7%; the line of largest area was the one that is measured strongest in 8 of 10 crystals (whose spectra we took from memory), and no efficiency was set against a measured one."}, "notes": ["Strongest means of largest area. Widths aren't calculated, and a narrow line may stand taller.", "Only a few kinds of bond are examined in naming a mode's motion, so it may also stretch others.", "The remaining notes are on the crystal's structure and ground state.", "In our tests on thirteen oxides of pentavalent V, the gap in r²SCAN was from 13% narrower than the measured one to 30% wider, and more often wider."], "values": {"lines_allowed_by_symmetry": 54, "strongest_line_cm-1": 178, "strongest_line_percent_of_area": 15, "strongest_line_efficiency_1e-9_per_cm_per_sr": 500, "total_efficiency_1e-9_per_cm_per_sr": 3300, "lines": [{"frequency_cm-1": 58, "symmetry": "Ag", "area_percent_of_strongest": 25, "kinetic_energy_and_motion": "V 38%, Sr 35%, O 28%"}, {"frequency_cm-1": 79, "symmetry": "Ag", "area_percent_of_strongest": 9, "kinetic_energy_and_motion": "Sr 40%, O 35%, V 25%"}, {"frequency_cm-1": 81, "symmetry": "B2g", "area_percent_of_strongest": 5, "kinetic_energy_and_motion": "V 45%, O 43%"}, {"frequency_cm-1": 92, "symmetry": "B3g", "area_percent_of_strongest": "<1", "kinetic_energy_and_motion": "Sr 51%, V 33%, O 16%"}, {"frequency_cm-1": 102, "symmetry": "B1g", "area_percent_of_strongest": "<1", "kinetic_energy_and_motion": "V 42%, Sr 36%, O 23%"}, {"frequency_cm-1": 103, "symmetry": "B2g", "area_percent_of_strongest": "<1", "kinetic_energy_and_motion": "Sr 71%, V 15%"}, {"frequency_cm-1": 109, "symmetry": "B1g", "area_percent_of_strongest": 4, "kinetic_energy_and_motion": "Sr 56%, V 32%"}, {"frequency_cm-1": 115, "symmetry": "Ag", "area_percent_of_strongest": 2, "kinetic_energy_and_motion": "Sr 38%, O 35%, V 27%"}, {"frequency_cm-1": 131, "symmetry": "B3g", "area_percent_of_strongest": 4, "kinetic_energy_and_motion": "Sr 46%, V 43%"}, {"frequency_cm-1": 132, "symmetry": "B2g", "area_percent_of_strongest": "<1", "kinetic_energy_and_motion": "O 53%, V 45%"}, {"frequency_cm-1": 143, "symmetry": "Ag", "area_percent_of_strongest": 4, "kinetic_energy_and_motion": "V 34%, Sr 33%, O 33%"}, {"frequency_cm-1": 154, "symmetry": "B2g", "area_percent_of_strongest": 9, "kinetic_energy_and_motion": "O 34%, V 34%, Sr 32%"}, {"frequency_cm-1": 164, "symmetry": "Ag", "area_percent_of_strongest": 5, "kinetic_energy_and_motion": "Sr 43%, O 40%, V 18%"}, {"frequency_cm-1": 166, "symmetry": "B2g", "area_percent_of_strongest": 1, "kinetic_energy_and_motion": "Sr 50%, O 38%"}, {"frequency_cm-1": 169, "symmetry": "B3g", "area_percent_of_strongest": 12, "kinetic_energy_and_motion": "V 79%, O 21%"}, {"frequency_cm-1": 178, "symmetry": "B1g", "area_percent_of_strongest": 100, "kinetic_energy_and_motion": "V 83%"}, {"frequency_cm-1": 198, "symmetry": "B2g", "area_percent_of_strongest": 1, "kinetic_energy_and_motion": "O 64%, Sr 25%"}, {"frequency_cm-1": 211, "symmetry": "Ag", "area_percent_of_strongest": 7, "kinetic_energy_and_motion": "O 80%, V 16%"}, {"frequency_cm-1": 241, "symmetry": "Ag", "area_percent_of_strongest": 10, "kinetic_energy_and_motion": "O 62%, V 32%"}, {"frequency_cm-1": 248, "symmetry": "B2g", "area_percent_of_strongest": "<1", "kinetic_energy_and_motion": "O 65%, V 31%"}, {"frequency_cm-1": 261, "symmetry": "B3g", "area_percent_of_strongest": "<1", "kinetic_energy_and_motion": "O 88%"}, {"frequency_cm-1": 262, "symmetry": "B1g", "area_percent_of_strongest": "<1", "kinetic_energy_and_motion": "O 79%, V 19%"}, {"frequency_cm-1": 276, "symmetry": "Ag", "area_percent_of_strongest": 14, "kinetic_energy_and_motion": "O 75%, V 25%"}, {"frequency_cm-1": 279, "symmetry": "B2g", "area_percent_of_strongest": 4, "kinetic_energy_and_motion": "O 73%, V 26%"}, {"frequency_cm-1": 285, "symmetry": "B1g", "area_percent_of_strongest": 21, "kinetic_energy_and_motion": "O 97%"}, {"frequency_cm-1": 290, "symmetry": "B3g", "area_percent_of_strongest": 24, "kinetic_energy_and_motion": "O 86%"}, {"frequency_cm-1": 305, "symmetry": "B3g", "area_percent_of_strongest": 18, "kinetic_energy_and_motion": "O 92%"}, {"frequency_cm-1": 307, "symmetry": "B1g", "area_percent_of_strongest": "<1", "kinetic_energy_and_motion": "O 93%"}, {"frequency_cm-1": 315, "symmetry": "B3g", "area_percent_of_strongest": "<1", "kinetic_energy_and_motion": "O 93%"}, {"frequency_cm-1": 317, "symmetry": "B1g", "area_percent_of_strongest": 46, "kinetic_energy_and_motion": "O 91%"}, {"frequency_cm-1": 321, "symmetry": "Ag", "area_percent_of_strongest": 7, "kinetic_energy_and_motion": "O 94%"}, {"frequency_cm-1": 327, "symmetry": "B2g", "area_percent_of_strongest": 7, "kinetic_energy_and_motion": "O 91%"}, {"frequency_cm-1": 348, "symmetry": "Ag", "area_percent_of_strongest": 26, "kinetic_energy_and_motion": "O 82%, V 18%"}, {"frequency_cm-1": 348, "symmetry": "B2g", "area_percent_of_strongest": 3, "kinetic_energy_and_motion": "O 85%"}, {"frequency_cm-1": 408, "symmetry": "B2g", "area_percent_of_strongest": 2, "kinetic_energy_and_motion": "O 91%"}, {"frequency_cm-1": 413, "symmetry": "Ag", "area_percent_of_strongest": 9, "kinetic_energy_and_motion": "O 93%"}, {"frequency_cm-1": 448, "symmetry": "B1g", "area_percent_of_strongest": 2, "kinetic_energy_and_motion": "O 94%; stretches V–O"}, {"frequency_cm-1": 449, "symmetry": "B3g", "area_percent_of_strongest": 35, "kinetic_energy_and_motion": "O 94%; stretches V–O"}, {"frequency_cm-1": 456, "symmetry": "Ag", "area_percent_of_strongest": 13, "kinetic_energy_and_motion": "O 72%, V 27%"}, {"frequency_cm-1": 458, "symmetry": "B2g", "area_percent_of_strongest": "<1", "kinetic_energy_and_motion": "O 74%, V 26%"}, {"frequency_cm-1": 497, "symmetry": "Ag", "area_percent_of_strongest": 20, "kinetic_energy_and_motion": "O 94%"}, {"frequency_cm-1": 499, "symmetry": "B2g", "area_percent_of_strongest": 1, "kinetic_energy_and_motion": "O 96%"}, {"frequency_cm-1": 539, "symmetry": "Ag", "area_percent_of_strongest": 14, "kinetic_energy_and_motion": "O 76%, V 24%"}, {"frequency_cm-1": 564, "symmetry": "B2g", "area_percent_of_strongest": "<1", "kinetic_energy_and_motion": "O 74%, V 25%"}, {"frequency_cm-1": 670, "symmetry": "B3g", "area_percent_of_strongest": 3, "kinetic_energy_and_motion": "O 99%; stretches V–O"}, {"frequency_cm-1": 670, "symmetry": "B1g", "area_percent_of_strongest": 39, "kinetic_energy_and_motion": "O 99%; stretches V–O"}, {"frequency_cm-1": 845, "symmetry": "B2g", "area_percent_of_strongest": 2, "kinetic_energy_and_motion": "O 77%, V 23%; stretches V–O"}, {"frequency_cm-1": 854, "symmetry": "Ag", "area_percent_of_strongest": 3, "kinetic_energy_and_motion": "O 78%, V 21%; stretches V–O"}, {"frequency_cm-1": 873, "symmetry": "Ag", "area_percent_of_strongest": 38, "kinetic_energy_and_motion": "O 70%, V 30%; stretches V–O"}, {"frequency_cm-1": 930, "symmetry": "B2g", "area_percent_of_strongest": 1, "kinetic_energy_and_motion": "O 77%, V 23%; stretches V–O"}, {"frequency_cm-1": 945, "symmetry": "Ag", "area_percent_of_strongest": 38, "kinetic_energy_and_motion": "O 78%, V 21%; stretches V–O"}, {"frequency_cm-1": 946, "symmetry": "B2g", "area_percent_of_strongest": "<1", "kinetic_energy_and_motion": "O 76%, V 24%; stretches V–O"}, {"frequency_cm-1": 1014, "symmetry": "Ag", "area_percent_of_strongest": 60, "kinetic_energy_and_motion": "O 76%, V 24%; stretches V–O"}, {"frequency_cm-1": 1057, "symmetry": "B2g", "area_percent_of_strongest": 7, "kinetic_energy_and_motion": "O 74%, V 26%; stretches V–O"}], "optical_modes_by_where_symmetry_allows_them": {"Raman": "18Ag + 9B1g + 18B2g + 9B3g", "infrared": "17B1u + 8B2u + 17B3u", "neither Raman nor infrared": "9Au"}, "mean_electronic_permittivity": 4.33}, "structure": {"cell": {"a": 9.688, "b": 3.645, "c": 12.72}, "sites": [["Sr", "4c", 0.1338, 0.25, 0.1175], ["V", "4c", 0.0025, 0.25, 0.6327], ["V", "4c", 0.2427, 0.25, 0.4065], ["O", "4c", 0.0336, 0.25, 0.4036], ["O", "4c", 0.171, 0.25, 0.6082], ["O", "4c", 0.2818, 0.25, 0.284], ["O", "4c", 0.308, 0.25, 0.9306], ["O", "4c", 0.3927, 0.25, 0.4749], ["O", "4c", 0.4744, 0.25, 0.7399]], "relaxed_in": "r²SCAN", "starting_structure": "a measured one from the Crystallography Open Database"}, "ground_state": {"method": "r²SCAN", "program": "dft", "energy_above_hull_meV_per_atom": 0, "magnetic_order": "none"}, "notes_on_the_results": {"notes": ["In the vibration at 178 cm⁻¹, with the largest move of an atom taken as 0.1 Å, the first-order changes of length include −0.08 to +0.08 Å for V–O (1.60 to 1.91 Å long, and changing most at 1.91) and −0.04 to +0.04 Å for Sr–O (2.56 to 2.92 Å long, and changing most at 2.62).", "A separate calculation of its harmonic spectrum, by frozen waves, found no imaginary mode at its own wavevectors."]}, "run_times": {"this_property": ["r²SCAN DFPT Γ-point phonons, permittivity and Born charges with their ground state (36 atoms, 20 k-points, further k-points of its own for the field's response): 2.2 min on 16 vCPUs (AMD EPYC).", "r²SCAN DFPT Raman tensors and χ⁽²⁾ with their ground state (36 atoms, 20 k-points, 72-point k-mesh for the density and further k-points of its own for the field's response): 6.3 min on 16 vCPUs (AMD EPYC).", "Together these used 2.3 vCPU-hours."]}}